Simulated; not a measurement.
{"title": "A matched pair for the selective deposition of Mn: Mn(EtCp)₂, with aniline as the inhibitor, on TiN(100) and on SiO₂", "precursor": "Mn(EtCp)₂ [bis(ethylcyclopentadienyl)manganese]", "inhibitor": "aniline", "co-reactant": "H₂ [hydrogen]", "series": ["Selective deposition: each precursor, after aniline, on two surfaces. The first is bare TiN(100), and the second is amorphous SiO₂ with 4.1 OH per nm²"], "method": "Plane-wave PAW DFT, on periodic slabs. Learned potentials quenched any glass and proposed the poses and paths, and r²SCAN+rVV10 refined the lowest, so it gives the structures, bond lengths and charges. The other functionals' energies are single points on those structures, with hybrids only where the slab has a gap. A lower pose or path may exist, and only a few sorts of first reaction were searched. On a layer those were up to three sorts at what is left of the surface, and one attack on the inhibitor.", "known_errors": "Such calculations failed our test of whether they predict a measured selectivity. A kinetic rule, which we fixed beforehand, turned their energies into a call of growth on one surface, on the other, or with no selectivity. It was right for 22 of 50 published cases (44%), where always saying “no selectivity” is right for 25. Of the 25 selective cases it got 6 and had 3 backwards, and it called 9 of the other 25 selective. Where all the functionals agreed it was right for 19 of 38. On 24 further cases it got 11, as does that same guess. This tests the slabs, the energies and that rule together, and says nothing of any one energy's accuracy. The simpler comparisons of rates that are given here weren't tested themselves, and neither they nor the methods' agreement should be read as a forecast of whether or where a film grows. Each surface is one small, ideal patch, which is taken to stay as it is. A rate is that of the most reactive site that was found, however scarce, so a face with few such sites can seem as reactive as one with many. Steps, grain boundaries, dirt, later reactions, the precursor's decomposition in the gas and the growth of nuclei are left out, so a ratio of first steps' rates isn't a film's selectivity. This method's transition states missed our check against measurements: r²SCAN+rVV10 put 18 of 19, mostly of small molecules on silicon and metals, lower against the gas than experiments do, and was off by 0.38 eV on average (76% of their mean size, or 3.7 decades in a rate at 250 °C), and rev-vdW-DF2 by 0.30 eV (59%). A second check judged r²SCAN+rVV10's mean errors by pass marks that we fixed beforehand. Its measurements are mostly of small molecules, and its desorptions mostly of weakly bound ones, near 200 K. The 55 free-energy barriers to desorption from metals were 22% off, mostly too high, which passes, but is no better than guessing one value for all (rev-vdW-DF2 was 30% off, mostly too low, and misses). Without Au and Ag r²SCAN+rVV10's error is 32%, which would miss. The 31 on bare oxides and graphite were 18% off, which passes (rev-vdW-DF2 was 29% off, and misses). The 20 prefactors of desorption were 1.5 decades off, mostly too high, which only just passes, but is no better than guessing one value for all. The 16 free-energy barriers to a first reaction on metals were 26% off, mostly too low, which misses (rev-vdW-DF2 was 26% off, mostly too low, and misses). The 14 free-energy barriers to a layer's decomposition on metals were 51% off, mostly too high, which misses, and is no better than guessing one value for all (rev-vdW-DF2 was 50% off, and misses). The worst was four times too high, in a perfect layer that left its fragments no free site, and 3 more layers gave no value. The 10 chances that a precursor reacts at a collision were 4.2 decades off, too high in 8, which misses, and is no better than guessing one value for all (rev-vdW-DF2 was 4.0 decades off, too high in 8, and misses). About half of those references are our estimates from the dose that saturates a face, whereas the calculation is for its best site. The 12 chances that H₂ or CH₄ reacts at a collision with a metal were 1.6 decades off, too high in 12, which passes (rev-vdW-DF2 was 1.0 decades off, too high in 10, and passes). The 43 full layers' densities were 27% off, which misses. On metals the outcome was right for 42 of 43 molecules that react on heating, and 18 of 27 that leave whole, which misses. Another 5 of its slowest cases hadn't ended. No rate was checked for a precursor of Mo, Ru or Hf, on a native oxide, or for any precursor on a layer. The SiO₂ slab isn't in its lowest form. The values here count from the slab as it was prepared, unless they say otherwise.", "definitions": "Energies are electronic ones, in eV, with no zero-point term. A binding energy, a top and a reaction energy count from the surface and the molecule apart, and are negative where they lie lower. A reaction's top is its highest saddle, or what stands in for one, and its products may lie higher still. Its barrier is that top above the whole molecule's bound state, as it's given. No barrier was searched between that state and the gas or a path's start, so the desorption barrier is taken as the binding's size. A reaction's values are those of the site where its path was followed, and its product may lie lower at another. A table of the fastest reaction's rates takes each method's own fastest at each temperature. But on a layer each reaction's way in from the gas was followed too, and gives the top where it's the harder step. A layer's loss counts from the intact layer, with any co-reactant apart. It's that of one of the better-held molecules, so a weaker one may go sooner, and the last ones later. A method that has no value for it is given r²SCAN+rVV10's in the fates. Those and the uptakes are a freshly dosed layer's, before any co-reactant. A star marks what is bound to the surface, and ·H a molecule or ligand that has taken up a hydrogen.", "rates": {"about": "Rates are by transition-state theory, from each named method's energies on r²SCAN+rVV10's structures, with a value for each temperature. The spread is the range of the methods' logarithms. rev-vdW-DF2 and optB88-vdW are close kin, so their agreement shows little. Gases are ideal, with their translation, rigid rotation, symmetry number and spin. Calculated vibrations are r²SCAN+rVV10's harmonic ones, of the whole molecule and of the surface's light atoms that it engages. A small imaginary one counts as real, and any under 50 cm⁻¹ is raised to that. Estimated vibrations come from a rule of ours, which turns a gas's rigid motions into soft vibrations and is fitted to calculated ones, so their prefactors are only typical ones. On 919 calculated states, most of them outside that fit, it misses the free energy's thermal part by 12% on average (about 13-fold in a rate at 280 °C), and by far more with bulky ligands, so it's shifted to match a like calculated state where there is one. For a bulky precursor that is bonded or reacting on an insulator's layer, that shift instead comes from fits of ours to how tightly its structure is held, made on about 4,000 calculated states. With each face left out in turn, they miss those states' thermal part by 5% on average (about threefold in a rate at 250 °C). They're less sure in the most crowded states, and at a top that is no saddle. On a conductor's layer the same fits are used, and are less sure, since they were made on insulators. They're corrected there by half of their mean miss on the clean face, for that precursor or else for others. Every site is taken to cover 0.2 nm², to match the calculated one, to ignore its neighbours and to trap each molecule that strikes it while it's empty. Desorption follows from that by detailed balance. “At once” marks a constant over kT/h, about 10¹³ s⁻¹, where this theory fails and no spread is given. A reaction's rate is how fast an unreacted site is converted for good, if that were its only reaction. A product can fall back until its by-product leaves, or until a further step uses it up, which is assumed to take a second. Only the time that a site spends unreacted is counted, so a rate can exceed that step's. A layer's group that leaves as a molecule counts as lost only once it's in the gas. An H atom that splits off an arriving molecule on a metal is assumed not to return. The rate includes the wait for a molecule, so it can't exceed the collisions, and methods that all reach that limit may still differ on the barrier. Tunnelling, other conformers and a weakly bound molecule's free gliding are left out, so the spread isn't the whole error. These are single steps on an ideal face, and not rates of growth.", "celsius": [150, 250, 350], "pressures_Pa": {"precursor": 10, "inhibitor": 100, "co-reactant": 100}}, "surfaces": {"TiN(100)": {"is": "bare TiN(100)", "work_function_eV": {"r²SCAN+rVV10": 2.79}}, "SiO₂": {"is": "amorphous SiO₂ with 4.1 OH per nm²", "note": "This is one patch of 1.5 nm² of one glass, whose sites differ from each other and from other patches'. It has strained small rings, and hollows about 5 Å deep.", "slab's_band_edges_from_the_vacuum_eV": {"r²SCAN+rVV10": {"highest_filled": -8.15, "lowest_empty": -1.93}, "HSE06-D3(BJ)": {"highest_filled": -9.09, "lowest_empty": -1.75}}}}, "precursor_on_the_clean_surfaces": {"TiN(100)": {"cell": "1.16 nm², 104 atoms before the gas, 3×3 k-points and 510 eV", "doubts": ["Some of these results are doubtful; see the notes after them."], "whole_molecule": {"shortest_distances_Å": {"its Mn to the face's N": 1.99, "its C to the face's Ti": 2.59}, "its_most_stretched_bond": "Mn–C, by 91%", "bader_charge_of_the_bound_molecule_e": -0.35, "binding_energy_eV": {"r²SCAN+rVV10": -1.82, "rev-vdW-DF2": -1.76, "optB88-vdW": -2.03, "spread": "0.27 eV (15%)"}, "vibrations": "calculated"}, "fastest_reaction_by_r²SCAN+rVV10_at_250_C": {"doubts": ["Some of these results are doubtful; see the notes after them."], "sort": "scission of one of its C–H bonds on the face's metal atoms", "lengths_at_its_top_Å": {"C–H, parting": 1.69}, "bader_charge_of_the_gas's_atoms_at_its_end_e": -0.69, "vibrations": "calculated and estimated", "log10_prefactor_per_second_at_250_C": 12.3, "notes_on_the_results": {"doubts": ["By r²SCAN+rVV10 at 250 °C its H could return within a second, so its rate holds only if that H is carried off.", "Its product is only a shoulder just past the saddle, and no settled form of it was found.", "On its path the molecule comes near its periodic image, so the values include that contact."]}}, "other_reactions": [{"doubts": ["Some of these results are doubtful; see the notes after them."], "notes_on_the_results": {"doubts": ["One of its bonds parts where no saddle was located, so its saddle is that of another stage.", "On its path the molecule comes near its periodic image, so the values include that contact."]}}], "notes_on_the_results": {"doubts": ["The bound molecule comes within 2.7 Å of its periodic image, so its energy includes that contact.", "The bound molecule has a bond far longer than in the gas (Mn–C, by 91%), so it's only loosely called whole. Its binding, and the barriers that count from it, are those of a molecule that has already opened or partly come apart."]}}}, "inhibitor_on_the_clean_surfaces": {"TiN(100)": {"cell": "1.16 nm², 104 atoms before the gas, 3×3 k-points and 510 eV", "whole_molecule": {"shortest_distances_Å": {"its N to the face's Ti": 2.37}, "bader_charge_of_the_bound_molecule_e": -0.05, "binding_energy_eV": {"r²SCAN+rVV10": -1.35, "rev-vdW-DF2": -1.16, "optB88-vdW": -1.31, "spread": "0.19 eV (14%)"}, "vibrations": "calculated", "desorption": {"log10_prefactor_per_second_at_250_C": 17.6, "log10_rate_constant_per_second": {"r²SCAN+rVV10": [2.8, 5.7, 7.6], "rev-vdW-DF2": [5.0, 7.5, 9.1], "optB88-vdW": [3.2, 6.0, 7.9], "spread": [1.5]}}}, "fastest_reaction_by_r²SCAN+rVV10_at_250_C": {"equation": "aniline → NHPh* + H*, by N–H scission, with the H going to the face's N", "doubts": ["Some of these results are doubtful; see the notes after them."], "sort": "scission of its N–H bond at the face's N", "lengths_at_its_top_Å": {"N–H, parting": 1.37, "H–N, forming": 1.25}, "bader_charge_of_the_gas's_atoms_at_its_end_e": -0.31, "vibrations": "calculated and estimated", "log10_prefactor_per_second_at_250_C": 12.7, "notes_on_the_results": {"doubts": ["By r²SCAN+rVV10 at 250 °C its H could return within a second, so its rate holds only if that H is carried off."]}}, "other_reactions": [{"equation": "aniline → C₆H₆N* + H*, by C–H scission, on the face's metal atoms", "doubts": ["Some of these results are doubtful; see the notes after them."], "notes_on_the_results": {"doubts": ["Its reaction energy is that of a lower form of the product, to which no way was calculated."]}}, {"equation": "aniline → C₆H₆N* + H*, by C–H scission, with the H going to the face's N", "notes_on_the_results": {"doubts": ["At 250 °C its product mostly falls back."]}}]}, "SiO₂": {"cell": "1.45 nm², 101 atoms before the gas, 1×1 k-points and 540 eV", "whole_molecule": {"shortest_distances_Å": {"its N to the face's H": 1.73}, "bader_charge_of_the_bound_molecule_e": 0.11, "binding_energy_eV": {"r²SCAN+rVV10": -1.13, "rev-vdW-DF2": -1.03, "optB88-vdW": -1.3, "HSE06-D3(BJ)": -1.16, "ωB97M-V": -1.17, "spread": "0.27 eV (24%)"}, "vibrations": "calculated", "desorption": {"log10_prefactor_per_second_at_250_C": 17.4, "log10_rate_constant_per_second": {"r²SCAN+rVV10": [7.5, 9.0], "rev-vdW-DF2": [6.3, 8.5, 9.9], "optB88-vdW": [5.8, 7.7], "HSE06-D3(BJ)": [7.2, 8.8], "ωB97M-V": [7.1, 8.7]}}}, "fastest_reaction_by_r²SCAN+rVV10_at_250_C": {"equation": "OH* + aniline → NHPh* + H₂O", "doubts": ["Some of these results are doubtful; see the notes after them."], "sort": "condensation of its N–H with the face's O–H group", "lengths_at_its_top_Å": {"N–H, parting": 1.34, "O–H, parting": 1.34, "Si–N, forming": 1.85, "H–O, forming": 1.18}, "desorption_barrier_of_the_by_product_eV": {"r²SCAN+rVV10": 0.5, "rev-vdW-DF2": 0.38, "optB88-vdW": 0.46, "HSE06-D3(BJ)": 0.39, "ωB97M-V": 0.47, "spread": "0.12 eV (24%)"}, "vibrations": "calculated", "log10_prefactor_per_second_at_250_C": 11.8, "notes_on_the_results": {"doubts": ["An approximate top stands in for its transition state, so its rate is rough.", "Its top is a saddle that a separate search of ours found, and wasn't converged again here."]}}, "other_reactions": [{"equation": "aniline → NHPh* + H*, by N–H scission, opening one of the face's Si–O bonds", "r²SCAN+rVV10": {"reaction_energy_eV": -0.46}, "notes_on_the_results": {"doubts": ["At 250 °C its product mostly falls back."]}}]}}, "inhibitor_layers": {"TiN(100)": {"form": "a layer of C₆H₆N from aniline, held by N–Ti bonds (aniline → C₆H₆N* + ½ H₂)", "doubts": ["Some of these results are doubtful; see the notes after them."], "molecules_in_the_cell": 8, "height_Å": 6.5, "bonds_to_the_face": {"N–Ti": {"for_each_molecule": 1.0, "mean_Å": 1.97}}, "share_of_the_face_hidden_from_above": 0.92, "widest_opening_from_above_Å": 0.9, "widest_opening_with_one_missing_Å": 2.0, "energy_of_adding_the_first_eV": {"r²SCAN+rVV10": -1.27, "rev-vdW-DF2": -0.99, "optB88-vdW": -1.19, "spread": "0.28 eV (22%)"}, "loss_by_H₂": {"equation": "C₆H₆N* + H₂ → aniline + H*", "note": "In r²SCAN+rVV10 its top is crossed far faster than this, and the rate is set by the escape of what leaves.", "reaction_energy_with_the_by_product_adsorbed_eV": {"r²SCAN+rVV10": -0.02, "rev-vdW-DF2": 0.06, "optB88-vdW": 0.09, "spread": "0.11 eV"}, "reaction_energy_with_the_by_product_in_the_gas_eV": {"r²SCAN+rVV10": 1.66, "rev-vdW-DF2": 1.6, "optB88-vdW": 1.86, "spread": "0.26 eV (16%)"}, "vibrations": "calculated", "log10_rate_per_molecule_per_second": {"r²SCAN+rVV10": [-11.3, -7.4, -4.8], "rev-vdW-DF2": [-10.7, -6.9], "optB88-vdW": [-13.8, -9.4, -6.5]}}, "notes_on_the_results": {"doubts": ["The program warned of the cell with 4 molecules (density in vacuum).", "The program warned of the cell with 5 molecules (density in vacuum).", "The program warned of the cell with 6 molecules (density in vacuum).", "The program warned of the cell with 7 molecules (density in vacuum).", "The program warned of the cell with 8 molecules (density in vacuum).", "The program warned of the cell with 9 molecules (density in vacuum).", "The program warned of the layer with a hole (density in vacuum)."]}}, "SiO₂": {"form": "a layer of C₆H₆N from aniline, held by N–Si bonds, in place of some of the face's OH (aniline + OH* → C₆H₆N* + H₂O)", "molecules_in_the_cell": 5, "molecules_per_nm2": 3.4, "bonds_to_the_face": {"N–Si": {"mean_Å": 1.7}}, "hydrogen_bonds": {"the face's O–H to its N": {"for_each_molecule": 0.2, "mean_Å": 1.78}, "its N–H to the face's O": {"for_each_molecule": 0.2, "mean_Å": 2.17}}, "share_of_the_face_hidden_from_above": 0.81, "widest_opening_from_above_Å": 3.2, "widest_opening_with_one_missing_Å": 4.3, "energy_of_adding_the_first_eV": {"r²SCAN+rVV10": 0.11, "rev-vdW-DF2": 0.12, "optB88-vdW": -0.07, "HSE06-D3(BJ)": -0.05, "ωB97M-V": 0.0, "spread": "0.19 eV (173%)"}, "notes_on_the_results": {"doubts": ["By r²SCAN+rVV10 this form wouldn't be taken up in 100 s at 100 Pa and then stay for a second, between 100 and 300 °C, so the layer may not form.", "At 200 °C, with the inhibitor at 100 Pa and what it gives off at 0.1 Pa, this layer's free energy is about 0.4 eV a cell above that of a layer of 1 molecule, by r²SCAN+rVV10 and a lone molecule's thermal terms. So it would fill only with more of the inhibitor, or less of that gas."]}}}, "precursor_on_a_full_layer": {"SiO₂": "It wasn't calculated, since this layer isn't shown to stay at any of these temperatures, by any of the methods."}, "precursor_on_a_layer_with_one_molecule_missing": {"SiO₂": "It wasn't calculated, since this layer isn't shown to stay at any of these temperatures, by any of the methods."}}